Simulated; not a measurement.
{"formula": "NiB4O7", "space_group": "P6_522", "property": "relaxed structure and formation energy", "method": {"name": "r²SCAN+U (U = 2.4 eV on Ni)", "program": "dft", "known_error": "On oxides and halides with a U in our tests, it missed measured formation enthalpies by 0.03 eV per atom and volumes by 1% on average. Its competing phases and elements may have used any of our builds. Put on one zero, their energies agreed within 0.13 meV per atom in nine of ten, but about one magnetic run in fifty ended in another state."}, "notes": ["A learned potential took the relaxation's first steps, and DFT finished it. No distortion of lower symmetry was looked for, except any that an order of spins or orbitals brings, so the crystal may be unstable against one.", "The hull is built from a list of measured and predicted phases of these elements, in the same method. Most of those were relaxed by a learned potential and then loosely by DFT, which in a few left the potential's cell as it was.", "The energies of the metals with a U, and of O₂, F₂ and Cl₂, each have a shift that is fitted to measured formation enthalpies.", "A label such as B1 counts that element's sites, in the structure's order.", "The formation energy is relative to Ni's fitted energy, α-rhombohedral B and O₂'s fitted energy.", "Its gap is called direct or indirect in the zone of the magnetic cell, which is twice as large as the crystal's primitive cell and folds its bands.", "In our tests on oxides of divalent Mn or Ni, the gap in r²SCAN with a U was mostly too narrow, by up to 1.8 eV.", "r²SCAN+U can choose the wrong magnetic order, or give one to a crystal that really has none."], "structure": {"cell": {"a": 4.259, "c": 34.901}, "sites": [["Ni", "6b", 0.0863, 0.1726, 0.75], ["B", "12c", 0.2024, 0.5209, 0.2129], ["B", "12c", 0.2064, 0.5185, 0.4774], ["O", "6b", 0.6467, 0.2934, 0.75], ["O", "12c", 0.0183, 0.2113, 0.0407], ["O", "12c", 0.1663, 0.5629, 0.7118], ["O", "12c", 0.1859, 0.5565, 0.9831]], "relaxed_in": "r²SCAN+U (U = 2.4 eV on Ni)", "before_relaxation": {"source": "a calculated one from the Open Quantum Materials Database", "space_group": "P6_522", "cell": {"a": 4.244, "c": 34.814}, "sites": [["Ni", "6b", 0.0856, 0.1712, 0.75], ["B", "12c", 0.202, 0.5211, 0.2129], ["B", "12c", 0.2038, 0.5171, 0.4773], ["O", "6b", 0.6448, 0.2896, 0.75], ["O", "12c", 0.0179, 0.2067, 0.0408], ["O", "12c", 0.1682, 0.5617, 0.712], ["O", "12c", 0.1869, 0.5546, 0.983]]}}, "values": {"formation_energy_eV_per_atom": -2.419, "energy_above_hull_meV_per_atom": 0, "band_gap_eV": 3.79, "gap_is_direct": true, "least_direct_gap_eV": 3.79, "density_g_per_cm3": 3.89, "volume_Å3_per_atom": 7.62, "magnetic_order": "antiferromagnetic", "kind_of_order_is_decided_in_this_method": true, "net_moment_μB_per_formula_unit": 0.0, "dimensions_of_bonding": 3, "is_polar": false, "nearest_neighbours_Å": {"B–O": 1.43, "Ni–O": 2.02}, "neighbours": {"Ni": "6 O (2 at 2.02, 2 at 2.07 and 2 at 2.18 Å)", "B1 and B2": "4 O at 1.43 to 1.55 Å", "O1": "2 B at 1.49 Å (125° apart) and 2 Ni at 2.18 Å", "O2 and O3": "2 B at 1.43 to 1.44 Å (119 to 136° apart) and 1 Ni at 2.02 to 2.07 Å", "O4": "3 B (1 at 1.52, 1 at 1.54 and 1 at 1.55 Å)"}, "lowest_mixture_of_other_formulas": [{"formula": "NiB2O4", "space_group": "C2/c", "share_of_atoms": 0.583, "formation_energy_eV_per_atom": -2.258, "structure_is_from": "the Materials Project"}, {"formula": "B2O3", "space_group": "P3_121", "share_of_atoms": 0.417, "formation_energy_eV_per_atom": -2.632, "structure_is_from": "the Materials Project"}], "energy_above_that_mixture_meV_per_atom": -5}, "notes_on_the_results": {"notes": ["Through its 6 O, Ni shares edges with 2 B, and corners with 2 Ni (Ni–O–Ni 156°) and 8 B. Through its 4 O, B1 shares an edge with 1 Ni, and corners with 2 Ni and 5 B (B–O–B 117 to 136°). Through its 4 O, B2 shares corners with 2 Ni and 6 B (B–O–B 117 to 136°).", "Another structure of this formula, one from the Materials Project in space group Cmcm, lies 6 meV per atom above the crystal.", "The relaxed crystal is itself among the listed phases, one from OQMD.", "Occupations of the d shells' natural orbitals, out of 1 for each spin, with U = 2.4 eV on Ni: Ni, majority 1.00 × 4, 0.99 and minority 1.00 × 2, 0.99, 0.14, 0.12."]}, "run_times": {"relaxation_and_ground_state": ["The learned potential PET-OMat, first guess at the structure, which DFT may not use (72 atoms): 13 s on 4 vCPUs (AMD EPYC).", "r²SCAN+U single point, 13 runs (spin-polarised): from 13 s (72 atoms, 27 k-points) to 13 min (144 atoms, 100 k-points) on 16 vCPUs, summing to 20 min.", "r²SCAN+U single point (72 atoms, 27 k-points, light settings): 59 s on 4 vCPUs (Intel Xeon).", "r²SCAN+U relaxation (72 atoms, 27 k-points, spin-polarised, 6 steps): 27 s on 16 vCPUs (AMD EPYC).", "r²SCAN+U single point with band energies, 2 runs (144 atoms, 100 k-points, spin-polarised): 7.2 min (bands at 36 k-points) and 9.6 min (bands at 19 k-points) on 16 vCPUs.", "Together these used 10 vCPU-hours."]}}